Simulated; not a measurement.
{"material": "amorphous Zr₅₁Mo₃₅Ni₁₄", "family": "amorphous metals", "design": {"base": "Zr", "second": "Mo", "second_percent": 35, "third": "Ni", "third_percent": 14, "fourth": null, "fourth_percent": 0}, "nominal_atomic_percent": {"Mo": 35.0, "Ni": 14.0, "Zr": 51.0}, "method": "One cell of this glass, which learned potentials quenched from the melt and DFT then relaxed. One cell's values scatter about the glass's. So fast a quench leaves more disorder than a real glass has, and the composition may really crystallise or unmix. VASP then calculated the cells in r²SCAN at one k-point, without spin. A cell counts as relaxed if no force is over 0.15 eV/Å. For the moduli, our DFT code relaxed the atoms of this cell further, to a tolerance of 0.01 eV/Å, in r²SCAN at one k-point, at VASP's volume and with spin treated as in VASP. Atoms moved by up to 0.16 Å, so the moduli are of a slightly different structure from the other values'. Our DFT code then relaxed the atoms again under each of six strains, at ±1%. A cell gives no moduli if an atom then moves by over 0.15 Å. One k-point is coarse for a metal, so a finer mesh could move the moduli either way. The moduli are Voigt's averages, an upper bound. Neighbours are counted within the mean of their solid-angle shells, and their means are over the atoms. The mean bond length averages each kind of bond's median. The formation energy is from the elements' crystals and molecules, whose runs had their own cutoff and k-meshes, with no correction.", "check_against_measurements": {"summary": "Against measurements on amorphous metals, this method's mean error, and its root-mean-square error in a change, were: density 3% high and 9% (31 cases); Young's modulus 9% low and 17% (58 cases, and 2 with no value). Over amorphous materials of all sorts, they were 1% high and 2% for 50 bond lengths, and 1% high and 13% for 53 coordination numbers. No formation energy or thermal conductivity was compared. Magnetisations were compared almost only for alloys rich in Fe, Co and Ni. The spins start parallel, so a dilute alloy can keep a moment here and really be no ferromagnet, as Co₄₅Y₅₅ did, with 0.12 T. Moduli for which DFT relaxed the atoms under strain, as here, weren't compared with measurements. In those that were, a learned potential proposed how the atoms shift, which relaxes them less fully, and so gives stiffer values. So this record's method is probably further below measured moduli, on average, than that comparison shows.", "properties": {"density": {"bar": "missed, with an error in a change of 9%, against a bar of 5.5% and 80% for predicting no change", "least_change_taken_as_resolved": "10%"}, "Young's modulus": {"bar": "unchecked", "least_change_taken_as_resolved": "22%"}}}, "atoms_in_the_cell": {"Mo": 35, "Ni": 14, "Zr": 51}, "density_g_per_cm3": 7.862, "youngs_modulus_gpa": 75.246, "mean_coordination": 12.7, "mean_bond_length_angstrom": 3.015, "formation_energy_ev_per_atom": 0.038, "bulk_modulus_gpa": 136.327, "shear_modulus_gpa": 26.721, "failures": [], "structure_from_the_learned_potential": {"cubic_cell_side_angstrom": 12.322, "positions_angstrom": {"Mo": [[3.258, 7.392, 8.528], [3.115, 10.22, 0.735], [3.729, 1.542, 10.427], [8.436, 9.481, 3.364], [5.63, 0.936, 3.669], [6.935, 0.971, 5.861], [2.039, 2.315, 6.407], [6.405, 8.023, 3.918], [7.157, 4.68, 1.154], [5.128, 7.236, 10.527], [5.322, 9.101, 12.256], [4.206, 0.549, 5.869], [10.69, 4.013, 4.096], [1.246, 4.578, 5.025], [11.05, 6.242, 5.422], [6.919, 7.67, 1.297], [8.096, 10.969, 10.153], [0.355, 10.286, 6.674], [5.618, 5.65, 3.119], [0.172, 3.186, 2.472], [11.978, 7.414, 11.656], [1.687, 2.868, 9.09], [0.878, 8.903, 9.0], [9.123, 5.081, 6.196], [6.731, 5.798, 5.388], [4.961, 3.211, 2.249], [8.335, 10.322, 7.886], [0.008, 1.901, 4.729], [11.061, 11.106, 0.03], [6.735, 5.328, 10.874], [5.446, 2.971, 12.075], [0.704, 10.321, 11.147], [1.698, 9.262, 4.714], [12.149, 0.803, 7.057], [2.655, 4.845, 7.407]], "Ni": [[2.571, 12.131, 11.56], [8.035, 12.148, 3.536], [1.681, 7.035, 1.51], [4.449, 9.279, 4.673], [8.322, 3.423, 11.59], [10.673, 9.009, 7.378], [10.419, 10.737, 2.618], [1.161, 7.056, 3.963], [5.775, 8.067, 6.505], [7.583, 8.321, 11.163], [10.935, 1.951, 8.873], [1.891, 12.141, 5.679], [10.065, 8.394, 1.502], [11.713, 1.957, 0.384]], "Zr": [[3.46, 10.167, 10.072], [9.556, 1.065, 11.292], [9.318, 6.337, 11.943], [3.744, 6.78, 5.378], [10.793, 6.719, 8.532], [1.043, 5.831, 9.509], [5.845, 11.902, 11.344], [11.911, 4.01, 7.183], [4.356, 2.525, 7.924], [2.341, 2.75, 0.241], [0.973, 7.313, 6.736], [5.554, 12.054, 8.304], [9.104, 4.066, 9.094], [0.954, 0.091, 1.337], [11.41, 3.69, 10.656], [8.424, 10.414, 0.603], [7.672, 3.267, 3.776], [3.789, 8.138, 2.439], [0.038, 11.515, 4.103], [11.104, 11.249, 8.834], [0.854, 5.105, 0.129], [4.474, 5.776, 0.582], [0.39, 0.897, 10.612], [6.662, 2.332, 9.963], [7.311, 1.388, 1.254], [11.105, 8.696, 4.352], [5.986, 10.532, 2.293], [4.202, 0.607, 1.213], [7.174, 3.414, 6.987], [6.506, 10.655, 5.509], [3.792, 4.617, 10.226], [6.022, 9.162, 8.853], [5.45, 5.751, 7.929], [3.411, 9.854, 6.915], [9.75, 2.049, 5.82], [11.64, 6.189, 2.38], [2.369, 7.837, 11.567], [8.669, 0.781, 8.218], [2.543, 1.872, 3.571], [7.997, 7.013, 8.854], [10.172, 9.012, 10.537], [10.241, 1.032, 2.625], [9.826, 3.716, 1.304], [3.251, 11.183, 3.555], [4.567, 3.627, 5.125], [0.366, 9.248, 1.663], [9.726, 11.265, 5.646], [8.72, 6.335, 3.179], [8.565, 8.097, 5.981], [2.591, 4.986, 2.827], [2.2, 0.017, 8.369]]}}, "structure_relaxed_by_dft": {"cubic_cell_side_angstrom": 12.31, "positions_angstrom": {"Mo": [[3.333, 7.41, 8.515], [3.148, 10.191, 0.703], [3.701, 1.517, 10.324], [8.445, 9.475, 3.366], [5.561, 0.983, 3.651], [6.98, 1.017, 5.736], [2.068, 2.259, 6.355], [6.377, 8.09, 3.949], [7.125, 4.72, 1.2], [4.981, 7.193, 10.437], [5.376, 9.123, 12.144], [4.155, 0.413, 5.761], [10.677, 4.05, 4.094], [1.304, 4.552, 5.04], [11.074, 6.287, 5.562], [6.9, 7.777, 1.385], [8.024, 10.985, 10.187], [0.294, 10.233, 6.645], [5.617, 5.702, 3.135], [0.147, 3.218, 2.437], [12.0, 7.55, 11.591], [1.701, 2.813, 9.099], [0.917, 8.876, 9.034], [9.154, 5.083, 6.243], [6.752, 5.794, 5.36], [4.94, 3.215, 2.236], [8.352, 10.216, 7.962], [0.03, 1.901, 4.724], [10.987, 11.207, 12.26], [6.865, 5.47, 10.953], [5.458, 2.955, 12.124], [0.63, 10.319, 11.146], [1.602, 9.286, 4.708], [12.118, 0.776, 7.126], [2.744, 4.83, 7.367]], "Ni": [[2.573, 12.103, 11.5], [8.05, 12.184, 3.581], [1.658, 7.113, 1.576], [4.433, 9.373, 4.668], [8.279, 3.442, 11.6], [10.636, 8.877, 7.404], [10.391, 10.738, 2.525], [1.157, 7.008, 4.044], [5.77, 8.073, 6.494], [7.554, 8.099, 11.184], [10.887, 1.942, 8.886], [1.768, 12.068, 5.634], [10.027, 8.338, 1.497], [11.661, 1.918, 0.431]], "Zr": [[3.469, 10.14, 10.039], [9.497, 1.133, 11.202], [9.402, 6.312, 12.036], [3.759, 6.811, 5.348], [10.967, 6.736, 8.752], [1.266, 5.719, 9.583], [5.781, 12.006, 11.333], [11.971, 4.037, 7.198], [4.382, 2.446, 7.799], [2.37, 2.853, 0.134], [1.057, 7.293, 6.785], [5.48, 12.032, 8.261], [9.155, 4.019, 9.149], [0.969, 0.072, 1.3], [11.436, 3.699, 10.68], [8.393, 10.391, 0.595], [7.671, 3.286, 3.781], [3.8, 8.149, 2.417], [12.255, 11.501, 4.028], [11.051, 11.199, 8.857], [0.753, 5.176, 0.215], [4.484, 5.743, 0.574], [0.399, 0.88, 10.579], [6.629, 2.457, 9.862], [7.29, 1.372, 1.276], [11.035, 8.666, 4.338], [5.982, 10.573, 2.308], [4.126, 0.589, 1.189], [7.267, 3.37, 6.979], [6.513, 10.69, 5.553], [4.012, 4.528, 10.174], [6.036, 9.088, 8.832], [5.494, 5.629, 7.814], [3.392, 9.839, 6.908], [9.812, 2.015, 5.78], [11.634, 6.202, 2.487], [2.385, 7.818, 11.578], [8.621, 0.724, 8.137], [2.515, 1.876, 3.527], [8.008, 6.904, 8.782], [9.999, 8.964, 10.535], [10.197, 1.051, 2.576], [9.745, 3.716, 1.36], [3.182, 11.171, 3.472], [4.562, 3.65, 5.107], [0.301, 9.291, 1.632], [9.727, 11.228, 5.657], [8.723, 6.337, 3.25], [8.515, 8.122, 6.009], [2.604, 5.006, 2.816], [2.142, 12.224, 8.315]]}}, "run_times": ["tight r²SCAN relaxation in our DFT code, 6 runs (100 atoms): 47 to 214 s each on 16 vCPUs (AMD EPYC, Intel Xeon).", "r²SCAN relaxations in our DFT code at a strain of each sign, 23 runs (100 atoms): 82 to 228 s each on 16 vCPUs (AMD EPYC, Intel Xeon)."]}